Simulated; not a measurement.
{"formula": "LaYSc2Se4", "space_group": "P2/m", "property": "orbital make-up of the electronic states", "method": {"name": "r²SCAN, with Löwdin's projections of the states", "program": "our DFT code", "known_error": "In our tests on 61 crystals, our DFT code and VASP agreed within 0.05 eV on a centre and 1 point on a share nine times in ten, but another choice of orbitals often changes a share by 10 to 60% of itself, and typically moves a centre by 0.1 eV, or by 0.3 for an early metal's d and 0.7 for a metal's p."}, "notes": ["Our DFT code projects the states on free atoms' orbitals, made orthogonal by Löwdin's method, and our own script averages over energy, so counts and shares are approximate.", "A shell's centre is the mean energy of the middle 80% of its filled states, over all its element's atoms, and its marks are the means around their 10% and 90% points. Its count includes its share of the bonds, so a formally empty shell has one too.", "Energies are from the Fermi level, and states are counted down to −12 eV, or −17 for La 5d, Y 4d, Sc 3d and Se 4p. A shell may have gaps between its marks, so its centre is a mean and needn't be a level. Weight in a distant band can pull a mark far out, and the centre too.", "Densities of states are of both spins, and are converged to about 5%, except beside narrow peaks and in dips. Those at the Fermi level are averaged over about 0.1 eV, so beside a steep edge they take in its tail.", "The rest of the states lies in shells that aren't named, such as most elements' outer s, or in no orbital, as between the atoms. Most metals' empty p shells aren't projected on, so their neighbours' counts and shares take in part of that weight.", "The d shells of La, Y and Sc are wide enough to take in part of the neighbours' states, so their weight in the filled states and at the Fermi level can be too high.", "The f shell of La is empty in the free atom, so its count is mixed in from other states, and its weight in the filled states and at the Fermi level depends much on the projection.", "These states are calculated without spin–orbit coupling, which would split Se 4p."], "values": {"filled_shells": {"La 5d": {"electrons_per_atom": 2.3, "centre_eV": null, "lower_mark_eV": null, "upper_mark_eV": -0.3}, "La 4f": {"electrons_per_atom": 0.2, "centre_eV": -2.34, "lower_mark_eV": -5.3, "upper_mark_eV": -0.1}, "Y 4d": {"electrons_per_atom": 2.1, "centre_eV": null, "lower_mark_eV": null, "upper_mark_eV": -0.3}, "Sc 3d": {"electrons_per_atom": 1.9, "centre_eV": -3.09, "lower_mark_eV": null, "upper_mark_eV": -0.2}, "Se 4p": {"electrons_per_atom": 4.6, "centre_eV": -5.04, "lower_mark_eV": -6.3, "upper_mark_eV": -4.0}}, "states_at_the_fermi_level_per_eV_per_atom": 0.59, "mean_states_per_eV_per_atom_in_ranges_from_the_fermi_level": {"−1.5 to 0 eV": 0.31, "−0.3 to 0 eV": 0.52, "0 to 0.3 eV": 0.68, "0 to 1.5 eV": 1.23}, "shares_at_the_fermi_level_percent": {"Sc 3d": 48, "Y 4d": 18, "La 5d": 16, "Se 4p": 6, "La 4f": 5, "the rest": 7}, "states_at_the_fermi_level_per_eV_per_atom_of_its_element": {"La 5d": 0.74, "La 4f": 0.24, "Y 4d": 0.83, "Sc 3d": 1.14, "Se 4p": 0.071}}, "structure": {"cell": {"a": 6.979, "b": 4.014, "c": 7.016, "beta": 109.24}, "sites": [["La", "1a", 0, 0, 0], ["Y", "1e", 0.5, 0.5, 0], ["Sc", "1f", 0, 0.5, 0.5], ["Sc", "1g", 0.5, 0, 0.5], ["Se", "2m", 0.2514, 0, 0.7286], ["Se", "2n", 0.2682, 0.5, 0.2779]], "relaxed_in": "r²SCAN", "starting_structure": "a calculated one from the Alexandria database"}, "ground_state": {"method": "r²SCAN", "program": "our DFT code", "energy_above_hull_meV_per_atom": 47, "magnetic_order": "none"}, "notes_on_the_results": {"notes": ["Part of La 5d lies far down, among the s bands, which pull its lower mark down to −10.9 eV, and can pull its centre too, which comes out at −3.73 eV, so neither is given as a value.", "Part of Y 4d lies far down, among the s bands, which pull its lower mark down to −10.4 eV, and can pull its centre too, which comes out at −3.58 eV, so neither is given as a value.", "Part of Sc 3d lies far down, among the s bands, which pull its lower mark down to −8.3 eV, so that isn't given as a value.", "Within 1.5 eV of the Fermi level the density of states, per eV and atom and averaged over about 0.1 eV, is highest (2.28) at +1.30 eV. Within 1.5 eV of the Fermi level it is lowest (0.12) at the lower end of that range."]}, "run_times": {"this_property": ["Our DFT code, r²SCAN single point with density of states (8 atoms, 324 k-points, 1,600-point k-mesh for the density of states): 73 s on 16 vCPUs (Intel Xeon)."]}}